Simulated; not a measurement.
{"material": "NiSb with Fe on 4 of 10 Ni sites", "family": "alloyed compounds of solder joints and wire bonds", "design": {"compound": "NiSb", "pad_additive": "Fe", "pad_percent": 40, "solder_additive": "none", "solder_percent": 30}, "formula": "Ni3Fe2Sb5", "started_from": "a measured structure of the plain compound (Acta Chemica Scandinavica 23, 2621, 1969; Crystallography Open Database 1538728)", "space_group_of_that_start": "P6_3/mmc", "method": "r²SCAN, at 0 K, with the cell and atoms relaxed and without spin–orbit coupling", "check_against_measurements": {"summary": "For plain compounds the change of volume passed its check against diffraction, where differences between two missed by 1.6 percentage points (root mean square, 106 crystals), or 2.1 for those of Fe and Co (19). So did an additive's effect on it in alloys without Fe or Co, missing by 0.8 in 10 series. The heat was compared with calorimetry on 52 crystals, and on 11 additions, whose effects it missed by 3.7 kJ for each mole of atoms, against a bar of 2.5, and the energy above rivals is unchecked.", "properties": {"change of volume": {"bar": "missed, with an error in an additive's effect of 1.01 percentage points in alloys with Fe or Co, the only ones that missed, against a bar of 1 and 1.7 for predicting no change", "least_change_taken_as_resolved": "2.2 percentage points"}, "heat of reaction": {"bar": "missed, with an error in a change of 11 kJ for each mole of atoms, against a bar of 8 and 27 for predicting no change", "least_change_taken_as_resolved": "11.1 kJ/mol of atoms"}}}, "warnings": "The compound is in the lowest of the ordered structures that were tried, which isn't always the one that is known, and it may form only when hot or under pressure. Most measured compounds of Cu, Ni, Fe and Co give out more heat than is calculated, so a positive heat needn't mean that one doesn't form. The rivals are the elements and a list of binary compounds, calculated in the same way, with no solid solutions or ternary compounds. Phonons aren't tested.", "volume_change_on_forming_from_the_solid_elements_percent": -15.61, "heat_of_formation_kJ_per_mole_of_atoms": -7.97, "energy_above_its_rivals_kJ_per_mole_of_atoms": 8.23, "rivals_lowest_mixture_by_shares_of_the_atoms": {"Fe": 0.2, "NiSb": 0.2, "NiSb2": 0.6}, "largest_move_of_an_atom_on_relaxing_angstrom": 0.05, "largest_strain_of_the_cells_shape_percent": 2.7, "passes_the_test_of_stability": false, "test_of_stability": "On relaxing, no atom moves by over 0.6 Å and the cell's shape strains by at most 12%. The crystal also lies at most 5 kJ for each mole of atoms above its rivals, or, if the compound without additives already lies above its own rivals, at most 5 kJ more than that.", "volume_cubic_angstrom_per_atom": 17.983, "density_g_per_cm3": 8.279, "structure_before_relaxing": {"cell_angstrom": [[7.7708, -3.3846, 0.0], [7.7708, 3.3846, 0.0], [-0.4001, 0.0, 6.4135]], "symbols": ["Fe", "Ni", "Sb", "Sb", "Ni", "Fe", "Sb", "Sb", "Ni", "Fe", "Sb", "Sb", "Ni", "Ni", "Sb", "Sb", "Fe", "Ni", "Sb", "Sb"], "fractional_positions": [[0.9, 0.4, 0.8], [0.0, 0.5, 0.5], [0.68333, 0.51667, 0.45], [0.11667, 0.28333, 0.15], [0.3, 0.8, 0.6], [0.4, 0.9, 0.3], [0.08333, 0.91667, 0.25], [0.51667, 0.68333, 0.95], [0.5, 0.0, 0.0], [0.6, 0.1, 0.7], [0.28333, 0.11667, 0.65], [0.71667, 0.88333, 0.35], [0.7, 0.2, 0.4], [0.8, 0.3, 0.1], [0.48333, 0.31667, 0.05], [0.91667, 0.08333, 0.75], [0.1, 0.6, 0.2], [0.2, 0.7, 0.9], [0.88333, 0.71667, 0.85], [0.31667, 0.48333, 0.55]]}, "structure_after_relaxing": {"cell_angstrom": [[7.8986, -3.5158, 0.1442], [7.8986, 3.5158, 0.1442], [-0.2871, -0.0, 6.4706]], "symbols": ["Fe", "Ni", "Sb", "Sb", "Ni", "Fe", "Sb", "Sb", "Ni", "Fe", "Sb", "Sb", "Ni", "Ni", "Sb", "Sb", "Fe", "Ni", "Sb", "Sb"], "fractional_positions": [[0.898, 0.40177, 0.79916], [0.0, 0.5, 0.5], [0.68409, 0.51231, 0.44404], [0.11629, 0.28143, 0.15477], [0.2999, 0.80021, 0.59437], [0.40177, 0.898, 0.29916], [0.07607, 0.92393, 0.25], [0.51231, 0.68409, 0.94404], [0.5, -0.0, 0.0], [0.59823, 0.102, 0.70084], [0.28143, 0.11629, 0.65477], [0.71857, 0.88371, 0.34523], [0.7001, 0.19979, 0.40563], [0.80021, 0.2999, 0.09437], [0.48769, 0.31591, 0.05596], [0.92393, 0.07607, 0.75], [0.102, 0.59823, 0.20084], [0.19979, 0.7001, 0.90563], [0.88371, 0.71857, 0.84523], [0.31591, 0.48768, 0.55596]]}, "additives_sites": "One ordered arrangement, the lowest that the learned potential PET-MAD found on relaxing candidates. It also gave the starting volume.", "moments_from_a_parallel_start_bohr_magnetons": [2.62, 0.12, -0.02, -0.03, 0.11, 2.62, -0.02, -0.02, 0.12, 2.62, -0.03, -0.03, 0.11, 0.11, -0.02, -0.02, 2.62, 0.11, -0.03, -0.02], "unused_percentage": "Where the design's additive is \"none\", nothing is added, and the percentage beside it has no effect.", "run_times": ["search of arrangements with the learned potential PET-MAD (20 atoms): 54 s on 16 vCPUs (Intel Xeon).", "r²SCAN relaxation of the cell, 2 runs (20 atoms): 1,436 to 4,713 s each on 16 vCPUs (Intel Xeon).", "r²SCAN relaxation of the cell, 2 runs (20 atoms): 237 to 333 s each on 60 vCPUs (AMD EPYC, Intel Xeon)."]}